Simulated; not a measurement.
{"material": "monolayer ZrNCl on Al(110)", "family": "contacts to monolayer semiconductors", "design": {"channel": "ZrNCl", "contact": "Al", "face": "(110)"}, "system": "monolayer ZrNCl on Al(110)", "channel": "ZrNCl", "contact": "Al", "contact_structure": "fcc", "contact_face": "(110)", "method": "One unstrained sheet on a slab of the contact, relaxed in r²SCAN+rVV10 by our DFT code, with 0.1 eV of Gaussian smearing, from a structure that the learned potential PET-MAD had chosen and relaxed. The free sheet's HSE06 band edges, with spin–orbit shifts from r²SCAN in VASP, are placed by the electrostatic potential at the sheet's innermost atoms. The values are the cells' weighted mean.", "check_against_measurements": {"summary": "Against published spectra of 18 monolayers on clean conductors (such as those of Bruix et al.), hole barriers were 0.20 eV off (root mean square, and 0.64 at worst), and the change from one channel to another 0.13 eV off, while three monolayer transistors' electron barriers (Xing et al. and Liu et al.) were 0.16 to 0.63 eV under the calculated ones. The change from one contact to another is much less sure: in those spectra it was 0.23 eV off, no better than predicting no change (0.20), and in devices, mostly of thicker flakes that were calculated as one sheet, it was 0.34 eV off against 0.42, a gain that rests on one laboratory's series, with only 5 of 14 large calculated changes measured at half their size or more. One more measured contact gave no result, as its relaxation didn't settle. A later comparison, with one spectrum each of MoSSe, WSSe, PtTe₂, phosphorene, arsenene and PbI₂ (such as that of Sakano et al.), was worse: their hole barriers were 0.38 eV off (0.73 for phosphorene), and a change of channel 0.41 eV, against 0.73 for predicting none. Beyond those, only the dichalcogenides of Mo and W, PtSe₂, InSe and GaSe were compared. The other properties, the metallic compounds and most of the other contacts weren't.", "properties": {"electron barrier": {"bar": "missed, with an error of 0.23 eV in a change of contact in spectra, against 0.20 for predicting no change, though it met the bar in devices and, over all the spectra, for a change of channel", "least_change_taken_as_resolved": "0.45 eV"}, "hole barrier": {"bar": "missed, with an error of 0.23 eV in a change of contact in spectra, against 0.20 for predicting no change, though it met the bar in devices and, over all the spectra, for a change of channel", "least_change_taken_as_resolved": "0.45 eV"}}, "failed": {"a barrier's change between two contacts, against spectra": "an error in a change of 0.23 eV, against a bar of 0.40 and 0.20 for predicting no change, though it beat that against devices"}}, "limits": "This is an ideal, clean and static contact to an undoped sheet, unlike a metal that is evaporated straight onto one. The free sheet's edges are moved rigidly, which leaves out the contact's screening of the gap and the mixing of their states. Barriers read from transistors can be far lower. Only pure Fe, Co and Ni have spin, and no charge density wave is looked for, though a contact's free top layer can relax into one. The sheet can shift one thin slab's work function by up to about 0.3 eV.", "definitions": "The electron barrier is the sheet's conduction edge less the Fermi level, and the hole barrier the Fermi level less its valence edge. The spacing is between the two facing planes of atoms. The work of separation parts the two without letting either relax.", "free_sheet": {"structure": "β", "lattice_A": [3.604, 3.604], "ionisation_energy_eV": 7.379, "electron_affinity_eV": 4.498}, "values": {"electron_barrier_eV": 0.159, "hole_barrier_eV": 2.723, "work_function_of_slab_underside_eV": 4.01, "vacuum_level_change_on_adding_sheet_eV": 0.717, "rigid_work_of_separation_J_per_m2": 0.29, "spacing_between_outer_planes_A": 3.218}, "cells": [{"contact_thickness": "6 planes", "contact_strains": [0.0275, -0.027], "area_A2": 89.97, "weight": 0.5, "values": {"electron_barrier_eV": 0.147, "hole_barrier_eV": 2.734, "work_function_of_slab_underside_eV": 3.933, "vacuum_level_change_on_adding_sheet_eV": 0.789, "rigid_work_of_separation_J_per_m2": 0.297, "spacing_between_outer_planes_A": 3.182}, "largest_force_eV_per_A": 0.018, "structure_from_learned_potential": {"cell_A": [[-1.802, 9.363, 0.0], [-9.009, -3.121, 0.0], [0.0, 0.0, 30.31]], "symbols": ["Zr", "Zr", "N", "N", "Cl", "Cl", "Zr", "Zr", "N", "N", "Cl", "Cl", "Zr", "Zr", "N", "N", "Cl", "Cl", "Zr", "Zr", "N", "N", "Cl", "Cl", "Zr", "Zr", "N", "N", "Cl", "Cl", "Zr", "Zr", "N", "N", "Cl", "Cl", "Zr", "Zr", "N", "N", "Cl", "Cl", "Zr", "Zr", "N", "N", "Cl", "Cl", "Al", "Al", "Al", "Al", "Al", "Al", "Al", "Al", "Al", "Al", "Al", "Al", "Al", "Al", "Al", "Al", "Al", "Al", "Al", "Al", "Al", "Al", "Al", "Al", "Al", "Al", "Al", "Al", "Al", "Al", "Al", "Al", "Al", "Al", "Al", "Al", "Al", "Al", "Al", "Al", "Al", "Al", "Al", "Al", "Al", "Al", "Al", "Al"], "positions_A": [[-10.105, 6.282, 21.508], [-8.303, 7.317, 18.899], [-10.106, 6.284, 19.315], [-8.304, 7.319, 21.045], [-10.109, 8.36, 23.306], [-10.109, 8.381, 17.018], [-11.906, 9.401, 21.508], [-10.107, 10.445, 18.898], [-11.905, 9.398, 19.319], [-10.104, 10.441, 21.044], [-11.908, 11.481, 23.307], [-11.906, 11.484, 17.042], [-6.501, 6.28, 21.511], [-4.698, 7.314, 18.902], [-6.502, 6.28, 19.32], [-4.699, 7.316, 21.049], [-6.506, 8.359, 23.309], [-6.501, 8.343, 17.016], [-8.304, 9.401, 21.508], [-6.503, 10.443, 18.904], [-8.302, 9.398, 19.313], [-6.504, 10.44, 21.048], [-8.307, 11.48, 23.308], [-8.308, 11.484, 17.028], [-10.103, 12.524, 21.508], [-8.302, 13.563, 18.898], [-10.103, 12.524, 19.318], [-8.302, 13.562, 21.046], [-10.108, 14.602, 23.308], [-10.103, 14.607, 17.031], [-2.895, 6.281, 21.511], [-1.095, 7.32, 18.898], [-2.895, 6.279, 19.322], [-1.094, 7.322, 21.044], [-2.9, 8.359, 23.309], [-2.901, 8.367, 17.049], [-4.702, 9.398, 21.512], [-2.906, 10.438, 18.904], [-4.707, 9.394, 19.321], [-2.902, 10.437, 21.046], [-4.703, 11.48, 23.308], [-4.704, 11.471, 17.051], [-6.501, 12.523, 21.511], [-4.7, 13.563, 18.901], [-6.502, 12.52, 19.321], [-4.699, 13.56, 21.047], [-6.504, 14.6, 23.31], [-6.5, 14.6, 17.042], [-4.514, -1.537, 13.955], [-8.328, -0.393, 13.95], [0.0, -0.014, 13.895], [-3.826, 1.204, 13.9], [-7.645, 2.35, 13.937], [-3.154, 3.925, 13.885], [-6.995, 5.087, 13.929], [-2.483, 6.629, 13.892], [-4.75, 5.873, 12.658], [-6.754, -2.326, 12.674], [-9.23, 4.29, 12.659], [-2.271, -0.77, 12.672], [-6.084, 0.394, 12.678], [-1.561, 1.957, 12.672], [-5.414, 3.135, 12.659], [-0.882, 4.678, 12.662], [-3.153, 3.901, 11.142], [-6.982, 5.071, 11.142], [-7.658, 2.341, 11.142], [-2.478, 6.632, 11.142], [-4.505, -1.56, 11.142], [0.0, 0.0, 11.142], [-3.829, 1.17, 11.142], [-8.333, -0.39, 11.142], [-1.577, 1.95, 9.8], [-5.406, 3.121, 9.8], [-6.081, 0.39, 9.8], [-0.901, 4.681, 9.8], [-4.73, 5.852, 9.8], [-9.234, 4.291, 9.8], [-2.252, -0.78, 9.8], [-6.757, -2.341, 9.8], [0.0, 0.0, 8.287], [-3.829, 1.17, 8.287], [-4.505, -1.56, 8.287], [-8.333, -0.39, 8.287], [-3.153, 3.901, 8.287], [-7.658, 2.341, 8.287], [-2.478, 6.632, 8.287], [-6.982, 5.071, 8.287], [-9.234, 4.291, 7.0], [-2.252, -0.78, 7.0], [-4.73, 5.852, 7.0], [-6.757, -2.341, 7.0], [-1.577, 1.95, 7.0], [-6.081, 0.39, 7.0], [-0.901, 4.681, 7.0], [-5.406, 3.121, 7.0]]}, "structure_after_dft": {"cell_A": [[-1.802, 9.363, 0.0], [-9.009, -3.121, 0.0], [0.0, 0.0, 30.31]], "symbols": ["Zr", "Zr", "N", "N", "Cl", "Cl", "Zr", "Zr", "N", "N", "Cl", "Cl", "Zr", "Zr", "N", "N", "Cl", "Cl", "Zr", "Zr", "N", "N", "Cl", "Cl", "Zr", "Zr", "N", "N", "Cl", "Cl", "Zr", "Zr", "N", "N", "Cl", "Cl", "Zr", "Zr", "N", "N", "Cl", "Cl", "Zr", "Zr", "N", "N", "Cl", "Cl", "Al", "Al", "Al", "Al", "Al", "Al", "Al", "Al", "Al", "Al", "Al", "Al", "Al", "Al", "Al", "Al", "Al", "Al", "Al", "Al", "Al", "Al", "Al", "Al", "Al", "Al", "Al", "Al", "Al", "Al", "Al", "Al", "Al", "Al", "Al", "Al", "Al", "Al", "Al", "Al", "Al", "Al", "Al", "Al", "Al", "Al", "Al", "Al"], "positions_A": [[-10.106, 6.278, 21.51], [-8.305, 7.317, 18.907], [-10.106, 6.279, 19.332], [-8.305, 7.318, 21.061], [-10.106, 8.359, 23.315], [-10.103, 8.366, 17.06], [-11.907, 9.399, 21.509], [-10.106, 10.442, 18.904], [-11.906, 9.398, 19.333], [-10.106, 10.441, 21.059], [-11.906, 11.48, 23.315], [-11.905, 11.48, 17.06], [-6.502, 6.277, 21.511], [-4.7, 7.315, 18.907], [-6.502, 6.278, 19.333], [-4.7, 7.316, 21.062], [-6.503, 8.358, 23.316], [-6.505, 8.351, 17.054], [-8.305, 9.399, 21.51], [-6.503, 10.441, 18.909], [-8.303, 9.398, 19.332], [-6.503, 10.44, 21.062], [-8.305, 11.48, 23.315], [-8.297, 11.478, 17.055], [-10.104, 12.521, 21.508], [-8.302, 13.562, 18.901], [-10.104, 12.522, 19.331], [-8.303, 13.561, 21.059], [-10.106, 14.6, 23.316], [-10.112, 14.606, 17.055], [-2.897, 6.278, 21.51], [-1.097, 7.318, 18.902], [-2.897, 6.278, 19.334], [-1.096, 7.319, 21.058], [-2.898, 8.358, 23.316], [-2.907, 8.362, 17.069], [-4.702, 9.397, 21.512], [-2.903, 10.437, 18.91], [-4.704, 9.395, 19.336], [-2.901, 10.438, 21.062], [-4.701, 11.48, 23.316], [-4.693, 11.47, 17.07], [-6.502, 12.521, 21.51], [-4.699, 13.561, 18.904], [-6.501, 12.52, 19.333], [-4.699, 13.56, 21.06], [-6.502, 14.599, 23.316], [-6.504, 14.598, 17.059], [-4.504, -1.558, 13.891], [-8.335, -0.392, 13.884], [0.001, -0.008, 13.869], [-3.83, 1.178, 13.87], [-7.66, 2.34, 13.885], [-3.154, 3.909, 13.871], [-6.981, 5.072, 13.884], [-2.477, 6.626, 13.873], [-4.734, 5.857, 12.601], [-6.755, -2.338, 12.614], [-9.232, 4.288, 12.606], [-2.258, -0.78, 12.613], [-6.082, 0.388, 12.613], [-1.574, 1.951, 12.612], [-5.408, 3.123, 12.608], [-0.897, 4.678, 12.6], [-3.153, 3.901, 11.118], [-6.982, 5.071, 11.118], [-7.658, 2.341, 11.118], [-2.478, 6.632, 11.118], [-4.505, -1.56, 11.118], [0.0, 0.0, 11.118], [-3.829, 1.17, 11.118], [-8.333, -0.39, 11.118], [-1.577, 1.95, 9.779], [-5.406, 3.121, 9.779], [-6.081, 0.39, 9.779], [-0.901, 4.681, 9.779], [-4.73, 5.852, 9.779], [-9.234, 4.291, 9.779], [-2.252, -0.78, 9.779], [-6.757, -2.341, 9.779], [0.0, 0.0, 8.304], [-3.829, 1.17, 8.304], [-4.505, -1.56, 8.304], [-8.333, -0.39, 8.304], [-3.153, 3.901, 8.304], [-7.658, 2.341, 8.304], [-2.478, 6.632, 8.304], [-6.982, 5.071, 8.304], [-9.234, 4.291, 7.019], [-2.252, -0.78, 7.019], [-4.73, 5.852, 7.019], [-6.757, -2.341, 7.019], [-1.577, 1.95, 7.019], [-6.081, 0.39, 7.019], [-0.901, 4.681, 7.019], [-5.406, 3.121, 7.019]]}}, {"contact_thickness": "7 planes", "contact_strains": [0.0275, -0.027], "area_A2": 89.97, "weight": 0.5, "values": {"electron_barrier_eV": 0.17, "hole_barrier_eV": 2.711, "work_function_of_slab_underside_eV": 4.087, "vacuum_level_change_on_adding_sheet_eV": 0.644, "rigid_work_of_separation_J_per_m2": 0.283, "spacing_between_outer_planes_A": 3.255}, "largest_force_eV_per_A": 0.004, "structure_from_learned_potential": {"cell_A": [[-1.802, 9.363, 0.0], [-9.009, -3.121, 0.0], [0.0, 0.0, 31.812]], "symbols": ["Zr", "Zr", "N", "N", "Cl", "Cl", "Zr", "Zr", "N", "N", "Cl", "Cl", "Zr", "Zr", "N", "N", "Cl", "Cl", "Zr", "Zr", "N", "N", "Cl", "Cl", "Zr", "Zr", "N", "N", "Cl", "Cl", "Zr", "Zr", "N", "N", "Cl", "Cl", "Zr", "Zr", "N", "N", "Cl", "Cl", "Zr", "Zr", "N", "N", "Cl", "Cl", "Al", "Al", "Al", "Al", "Al", "Al", "Al", "Al", "Al", "Al", "Al", "Al", "Al", "Al", "Al", "Al", "Al", "Al", "Al", "Al", "Al", "Al", "Al", "Al", "Al", "Al", "Al", "Al", "Al", "Al", "Al", "Al", "Al", "Al", "Al", "Al", "Al", "Al", "Al", "Al", "Al", "Al", "Al", "Al", "Al", "Al", "Al", "Al", "Al", "Al", "Al", "Al", "Al", "Al", "Al", "Al"], "positions_A": [[-10.109, 6.278, 23.011], [-8.308, 7.314, 20.402], [-10.11, 6.28, 20.818], [-8.308, 7.316, 22.548], [-10.113, 8.356, 24.809], [-10.112, 8.375, 18.525], [-11.91, 9.397, 23.011], [-10.112, 10.441, 20.4], [-11.91, 9.394, 20.822], [-10.109, 10.437, 22.547], [-11.912, 11.478, 24.809], [-11.909, 11.48, 18.545], [-6.505, 6.276, 23.014], [-4.702, 7.31, 20.405], [-6.506, 6.276, 20.823], [-4.703, 7.312, 22.552], [-6.51, 8.355, 24.811], [-6.508, 8.341, 18.527], [-8.309, 9.397, 23.01], [-6.508, 10.439, 20.406], [-8.307, 9.395, 20.817], [-6.508, 10.436, 22.55], [-8.312, 11.476, 24.81], [-8.31, 11.48, 18.532], [-10.107, 12.52, 23.011], [-8.306, 13.559, 20.4], [-10.107, 12.52, 20.822], [-8.306, 13.558, 22.549], [-10.113, 14.599, 24.81], [-10.108, 14.603, 18.535], [-2.899, 6.277, 23.014], [-1.1, 7.316, 20.4], [-2.899, 6.275, 20.825], [-1.098, 7.319, 22.547], [-2.904, 8.355, 24.811], [-2.907, 8.362, 18.552], [-4.706, 9.394, 23.014], [-2.91, 10.434, 20.406], [-4.711, 9.39, 20.825], [-2.906, 10.434, 22.549], [-4.707, 11.476, 24.811], [-4.707, 11.468, 18.554], [-6.505, 12.519, 23.014], [-4.704, 13.559, 20.403], [-6.506, 12.516, 20.825], [-4.702, 13.557, 22.55], [-6.508, 14.596, 24.812], [-6.505, 14.596, 18.545], [-4.511, -1.54, 15.432], [-8.325, -0.394, 15.429], [0.005, -0.016, 15.383], [-3.825, 1.199, 15.388], [-7.644, 2.347, 15.422], [-3.152, 3.923, 15.376], [-6.992, 5.087, 15.415], [-2.479, 6.626, 15.383], [-4.744, 5.869, 14.112], [-6.753, -2.33, 14.124], [-9.228, 4.288, 14.113], [-2.263, -0.773, 14.124], [-6.082, 0.394, 14.128], [-1.563, 1.956, 14.128], [-5.411, 3.134, 14.115], [-0.884, 4.679, 14.116], [-3.153, 3.901, 12.631], [-6.982, 5.071, 12.631], [-7.658, 2.341, 12.631], [-2.478, 6.632, 12.631], [-4.505, -1.56, 12.631], [0.0, 0.0, 12.631], [-3.829, 1.17, 12.631], [-8.333, -0.39, 12.631], [-1.577, 1.95, 11.217], [-5.406, 3.121, 11.217], [-6.081, 0.39, 11.217], [-0.901, 4.681, 11.217], [-4.73, 5.852, 11.217], [-9.234, 4.291, 11.217], [-2.252, -0.78, 11.217], [-6.757, -2.341, 11.217], [0.0, 0.0, 9.796], [-3.829, 1.17, 9.796], [-4.505, -1.56, 9.796], [-8.333, -0.39, 9.796], [-3.153, 3.901, 9.796], [-7.658, 2.341, 9.796], [-2.478, 6.632, 9.796], [-6.982, 5.071, 9.796], [-9.234, 4.291, 8.324], [-2.252, -0.78, 8.324], [-4.73, 5.852, 8.324], [-6.757, -2.341, 8.324], [-1.577, 1.95, 8.324], [-6.081, 0.39, 8.324], [-0.901, 4.681, 8.324], [-5.406, 3.121, 8.324], [-7.658, 2.341, 7.0], [-2.478, 6.632, 7.0], [-3.153, 3.901, 7.0], [-6.982, 5.071, 7.0], [0.0, 0.0, 7.0], [-4.505, -1.56, 7.0], [-8.333, -0.39, 7.0], [-3.829, 1.17, 7.0]]}, "structure_after_dft": {"cell_A": [[-1.802, 9.363, 0.0], [-9.009, -3.121, 0.0], [0.0, 0.0, 31.812]], "symbols": ["Zr", "Zr", "N", "N", "Cl", "Cl", "Zr", "Zr", "N", "N", "Cl", "Cl", "Zr", "Zr", "N", "N", "Cl", "Cl", "Zr", "Zr", "N", "N", "Cl", "Cl", "Zr", "Zr", "N", "N", "Cl", "Cl", "Zr", "Zr", "N", "N", "Cl", "Cl", "Zr", "Zr", "N", "N", "Cl", "Cl", "Zr", "Zr", "N", "N", "Cl", "Cl", "Al", "Al", "Al", "Al", "Al", "Al", "Al", "Al", "Al", "Al", "Al", "Al", "Al", "Al", "Al", "Al", "Al", "Al", "Al", "Al", "Al", "Al", "Al", "Al", "Al", "Al", "Al", "Al", "Al", "Al", "Al", "Al", "Al", "Al", "Al", "Al", "Al", "Al", "Al", "Al", "Al", "Al", "Al", "Al", "Al", "Al", "Al", "Al", "Al", "Al", "Al", "Al", "Al", "Al", "Al", "Al"], "positions_A": [[-10.109, 6.275, 23.06], [-8.307, 7.314, 20.455], [-10.11, 6.276, 20.884], [-8.307, 7.315, 22.61], [-10.109, 8.356, 24.865], [-10.106, 8.363, 18.615], [-11.91, 9.397, 23.06], [-10.108, 10.438, 20.452], [-11.91, 9.397, 20.885], [-10.109, 10.438, 22.609], [-11.91, 11.478, 24.865], [-11.907, 11.477, 18.612], [-6.505, 6.274, 23.061], [-4.703, 7.313, 20.454], [-6.506, 6.274, 20.885], [-4.703, 7.314, 22.61], [-6.506, 8.355, 24.866], [-6.508, 8.35, 18.614], [-8.308, 9.396, 23.061], [-6.505, 10.437, 20.456], [-8.307, 9.396, 20.884], [-6.506, 10.437, 22.611], [-8.308, 11.477, 24.866], [-8.3, 11.476, 18.609], [-10.108, 12.518, 23.059], [-8.305, 13.558, 20.449], [-10.107, 12.519, 20.883], [-8.306, 13.557, 22.608], [-10.109, 14.597, 24.866], [-10.114, 14.602, 18.608], [-2.9, 6.275, 23.061], [-1.099, 7.315, 20.45], [-2.9, 6.275, 20.885], [-1.099, 7.316, 22.608], [-2.901, 8.355, 24.866], [-2.91, 8.359, 18.62], [-4.704, 9.395, 23.062], [-2.904, 10.435, 20.457], [-4.706, 9.394, 20.888], [-2.903, 10.436, 22.61], [-4.703, 11.477, 24.866], [-4.696, 11.469, 18.621], [-6.505, 12.518, 23.061], [-4.702, 13.558, 20.451], [-6.504, 12.517, 20.885], [-4.703, 13.558, 22.609], [-6.505, 14.597, 24.866], [-6.506, 14.595, 18.611], [-4.502, -1.561, 15.364], [-8.336, -0.39, 15.364], [0.001, -0.006, 15.351], [-3.829, 1.174, 15.351], [-7.659, 2.34, 15.366], [-3.155, 3.907, 15.353], [-6.981, 5.072, 15.365], [-2.476, 6.626, 15.355], [-4.732, 5.853, 14.053], [-6.757, -2.338, 14.063], [-9.232, 4.29, 14.059], [-2.253, -0.782, 14.062], [-6.082, 0.388, 14.063], [-1.576, 1.952, 14.064], [-5.408, 3.121, 14.06], [-0.899, 4.68, 14.053], [-3.153, 3.901, 12.572], [-6.982, 5.071, 12.572], [-7.658, 2.341, 12.572], [-2.478, 6.632, 12.572], [-4.505, -1.56, 12.572], [0.0, 0.0, 12.572], [-3.829, 1.17, 12.572], [-8.333, -0.39, 12.572], [-1.577, 1.95, 11.158], [-5.406, 3.121, 11.158], [-6.081, 0.39, 11.158], [-0.901, 4.681, 11.158], [-4.73, 5.852, 11.158], [-9.234, 4.291, 11.158], [-2.252, -0.78, 11.158], [-6.757, -2.341, 11.158], [0.0, 0.0, 9.744], [-3.829, 1.17, 9.744], [-4.505, -1.56, 9.744], [-8.333, -0.39, 9.744], [-3.153, 3.901, 9.744], [-7.658, 2.341, 9.744], [-2.478, 6.632, 9.744], [-6.982, 5.071, 9.744], [-9.234, 4.291, 8.274], [-2.252, -0.78, 8.274], [-4.73, 5.852, 8.274], [-6.757, -2.341, 8.274], [-1.577, 1.95, 8.274], [-6.081, 0.39, 8.274], [-0.901, 4.681, 8.274], [-5.406, 3.121, 8.274], [-7.658, 2.341, 6.953], [-2.478, 6.632, 6.953], [-3.153, 3.901, 6.953], [-6.982, 5.071, 6.953], [0.0, 0.0, 6.953], [-4.505, -1.56, 6.953], [-8.333, -0.39, 6.953], [-3.829, 1.17, 6.953]]}}], "notes_on_the_results": {"notes": ["in the slab's own method the sheet's conduction edge lies at −0.10 eV from the Fermi level, so with 0.1 eV of smearing electrons enter that band and hold the Fermi level there; the electron barrier uses HSE06's edge with its spin–orbit shift, which lies at +0.26 eV from that one"]}, "run_times": ["starting structure from the learned potential PET-MAD, 2 runs (96 to 104 atoms): 46 to 48 s each on 16 vCPUs (AMD EPYC).", "r²SCAN+rVV10 relaxation in our DFT code, 2 runs (96 to 104 atoms): 169 to 190 s each on 60 vCPUs (AMD EPYC, Intel Xeon).", "r²SCAN+rVV10 single point in our DFT code, 2 runs (96 to 104 atoms): 74 to 83 s each on 60 vCPUs (AMD EPYC).", "r²SCAN+rVV10 single points on the whole and its two parts in our DFT code, 2 runs (96 to 104 atoms): 63 to 105 s each on 60 vCPUs (AMD EPYC)."]}